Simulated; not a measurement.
{"formula": "CsSi2BO6", "space_group": "I4_1/acd", "property": "Bader charges", "method": {"name": "r²SCAN, with Bader's analysis of the density", "program": "our DFT code", "known_error": "In our tests on over 100 crystals, our DFT code's and VASP's mean charges of an element differed by 0.01 e in the median, and by about 0.3 e at most, in perchlorates, where our DFT code's match a calculation with all the electrons."}, "notes": ["A Bader charge is not an oxidation state: in a salt it's usually smaller, and in an alloy it also counts how the atoms share the space.", "Our own script averages the atoms' charges, and gives any maximum of the density on a bond between two like atoms of a non-metal or metalloid to those atoms.", "The remaining notes are on the crystal's structure and ground state.", "The gap in r²SCAN is typically 20 to 30% too narrow, by our tests."], "structure": {"origin_choice": 2, "cell": {"a": 13.067, "c": 12.917}, "sites": [["Cs", "16f", 0.1234, 0.3734, 0.125], ["Si", "32g", 0.0912, 0.1155, 0.3367], ["B", "16f", 0.3352, 0.5852, 0.125], ["O", "32g", 0.0313, 0.1117, 0.8606], ["O", "32g", 0.1023, 0.1189, 0.2134], ["O", "32g", 0.1487, 0.0239, 0.396]], "relaxed_in": "r²SCAN", "starting_structure": "a measured one from the Crystallography Open Database"}, "values": {"mean_charges_e": {"Cs": 0.9, "Si": 3.35, "B": 2.47, "O": -1.68}, "mean_basin_volumes_Å3": {"Cs": 34.5, "Si": 2.7, "B": 1.1, "O": 16.1}}, "ground_state": {"method": "r²SCAN", "program": "our DFT code", "energy_above_hull_meV_per_atom": 0, "magnetic_order": "none"}, "run_times": {"this_property": ["Our DFT code, r²SCAN single point with Bader charges (80 atoms, 32 k-points): 56 s on 16 vCPUs (AMD EPYC)."]}}